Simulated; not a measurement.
{"formula": "KMnNpO6", "space_group": "P312", "property": "Mössbauer parameters", "of": {"nucleus": "237Np"}, "method": {"name": "r²SCAN", "program": "dft", "known_error": "In our tests its isomer shifts missed 6 measured ones by 6 mm/s on average, of a range of 92."}, "notes": ["The parameters are for atoms at rest. They are calculated with harder PAW data than usual. Velocities are for the γ ray of 59.54 keV. They are calculated without the U, on the structure and in the magnetic order that r²SCAN+U gave. The coupling is eQVzz, for the ground level's tabulated quadrupole moment Q of +3886 mb (Stone, IAEA, INDC(NDS)-0833, 2021).", "The isomer shift is against NpAl₂, from the density at the nucleus by a straight line that is fitted to the measured shifts of 6 sites. So few sites, of which only one is in a metal, make the known error itself unsure. The one of Np(VI) was missed by 16 mm/s when it was left out of the fit. We haven't compared this nucleus's calculated couplings with measured ones.", "Spin–orbit coupling is left out, which can move the gradients at and beside Np. In our tests it moved some heavy elements' by next to nothing, and Bi's in Bi₂Se₃ by over half.", "The gradients are those of the magnetic state, whose order, uneven filling of the orbitals or slight distortion can give a site a gradient or an asymmetry that the structure's symmetry forbids.", "The remaining notes are on the crystal's structure and ground state.", "In our tests on oxides, the gap in r²SCAN with a U missed measured ones by 0.5 eV on average, and was about as often too wide as too narrow.", "With spin–orbit coupling a gap in r²SCAN+U is usually too narrow, so it needn't be nearer the real one than the gap without.", "r²SCAN+U can choose the wrong magnetic order, or give one to a crystal that really has none."], "caution": "The crystal's structure or ground state is in some doubt; see the notes after the results.", "structure": {"cell": {"a": 5.244, "c": 5.911}, "sites": [["K", "1a", 0, 0, 0], ["Mn", "1d", "1/3", "2/3", 0.5], ["Np", "1f", "2/3", "1/3", 0.5], ["O", "6l", 0.0152, 0.3831, 0.6781]], "relaxed_in": "r²SCAN+U (U = 1.7 eV on Mn and 1 eV on Np)", "starting_structure": "a calculated one from the Alexandria database"}, "values": {"sites": {"Np": {"isomer_shift_mm_per_s": -79, "quadrupole_coupling_mm_per_s": null}}}, "ground_state": {"method": "r²SCAN+U", "program": "dft", "energy_above_hull_meV_per_atom": 130, "magnetic_order": "ferromagnetic", "kind_of_order_is_decided_in_this_method": false}, "notes_on_the_results": {"notes": ["At Np the calculation gives a quadrupole coupling eQVzz of +83.36 mm/s, from Vzz = +42.6 along c and η = 0, with Vzz in 10²¹ V/m².", "No quadrupole coupling is given as a value, since the f shell may be partly filled, and this calculation can't be relied on for which of its orbitals are filled.", "No hyperfine field is given, since at Np it usually comes mostly from the 5f electrons' orbital moment, which needs spin–orbit coupling.", "The remaining notes are on the crystal's structure and ground state.", "The magnetic order is undecided, since the lowest states are too close to rank with confidence."]}, "run_times": {"this_property": ["r²SCAN single point, 2 runs (9 atoms, spin-polarised): 20 s (81 k-points) and 40 s (7×7×7 k-mesh) on 4 vCPUs (Intel Xeon).", "r²SCAN single point with electric field gradients (9 atoms, 7×7×7 k-mesh, spin-polarised, 800 eV cutoff): 1.8 min on 4 vCPUs (Intel Xeon).", "Together these used 11 vCPU-minutes."]}}